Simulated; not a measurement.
{"formula": "CaTiF6", "space_group": "Fm-3m", "property": "lattice thermal conductivity", "of": {"temperature_K": 300}, "method": {"name": "the phonons' Boltzmann equation by relaxation times, with three-phonon and isotope scattering, and wave-like tunnelling between branches, on forces from r²SCAN", "program": "The DFT code and phono3py 4.13, with our own scripts for the force constants", "known_error": "In our tests near 300 K, some in PBEsol, crystals that were too anharmonic for this method or had imaginary modes came out at 0.3 to 4 times the measured value."}, "notes": ["The remaining notes are on the crystal's structure and ground state.", "A measured crystal that otherwise matches it is reported with a distortion to a lower symmetry, which the calculated one lacks.", "The gap of a halide in r²SCAN is typically 25 to 35% too narrow, by our tests."], "caution": "Some of these results are doubtful; see the notes after them.", "values": {"conductivity_W_per_m_K": null}, "structure": {"cell": {"a": 8.241}, "sites": [["Ca", "4a", 0, 0, 0], ["Ti", "4b", 0.5, 0.5, 0.5], ["F", "24e", 0.2731, 0, 0]], "relaxed_in": "r²SCAN", "starting_structure": "a measured one from the Crystallography Open Database"}, "ground_state": {"method": "r²SCAN", "program": "dft", "energy_above_hull_meV_per_atom": 0, "magnetic_order": "none"}, "notes_on_the_results": {"notes": ["The conductivity isn't settled, since the fitted force constants give imaginary phonons, among them one of 15i cm⁻¹ at X (in the Brillouin zone of Fm-3m), moving the atoms mostly across the wavevector, with 100% of its kinetic energy on F, so the crystal may be unstable at 0 K in this method, though the error from the fit or the k-points can be as large in a soft mode.", "With the imaginary modes simply left out, phono3py gives 1.3 W/(m K) at 300 K, as a mean over directions. That is by relaxation times and tunnelling, and without four-phonon scattering. It may be far off, and counts as no value. In our test in DFT, five real crystals with modes of up to 110i cm⁻¹ came out at 0.3 to 1.9 times their measured conductivities.", "Its harmonic spectrum, by frozen waves, leaves it unsettled whether any mode is imaginary. The lowest came out at 15i cm⁻¹ at Γ.", "The remaining notes are on the crystal's structure and ground state.", "The crystal's relaxation began in space group R-3m with 8 atoms in the primitive cell, and ended within 0.03 Å of the higher symmetry of space group Fm-3m."]}, "run_times": {"this_property": ["Drawing of randomly displaced supercells: 1 s on 4 vCPUs (Intel Xeon).", "r²SCAN single point, 64 runs: from 9 s (24 atoms, 9 k-points) to 24 s (40 atoms, 9 k-points) on 4 vCPUs (AMD EPYC), summing to 17 min.", "r²SCAN single point, 2 runs (40 atoms, 12 k-points): 10 to 11 s each on 16 vCPUs (AMD EPYC).", "r²SCAN DFPT permittivity and Born charges with their ground state (8 atoms, 4×4×4 k-mesh): 44 s on 4 vCPUs (AMD EPYC).", "phono3py, harmonic phonons, after a fit of force constants to given forces (8 atoms, 1,331 q-points): 6 s on 16 vCPUs (AMD EPYC).", "phono3py, phonon Boltzmann transport by relaxation times with three-phonon scattering, after a fit of force constants to given forces (8 atoms, 1,331 q-points): 23 s on 16 vCPUs (AMD EPYC).", "Together these used 84 vCPU-minutes."]}}